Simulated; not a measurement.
{"formula": "Ba2CuO3", "space_group": "Immm", "property": "vacancy", "of": {"defect": "Ba vacancy", "charge": 0}, "method": {"name": "r²SCAN supercell, relaxed in a fixed cell", "program": "our DFT code", "known_error": "In 25 pure metals the vacancy's energy was 0.3 eV from the measured one on average and up to 1.1 eV off, and five vacancies other than O's in compounds with a gap were 0.2 to 1.1 eV too low; no alloy or metallic compound was checked, and of magnetic compounds only two oxides, whose O vacancies were 0.3 and 0.9 eV too high."}, "notes": ["Those differ slightly, which adds to the error of any difference between the runs, and can by itself fail a check.", "Only the neutral defect was calculated, though in a crystal with a gap a charged one may cost less.", "The remaining notes are on the crystal's structure and ground state.", "r²SCAN can choose the wrong magnetic order, or give one to a crystal that really has none."], "caution": "The crystal's structure or ground state is in some doubt; see the notes after the results.", "structure": {"cell": {"a": 3.802, "b": 4.105, "c": 13.091}, "sites": [["Ba", "4i", 0, 0, 0.3544], ["Cu", "2a", 0, 0, 0], ["O", "2d", 0.5, 0, 0.5], ["O", "4i", 0, 0, 0.1469]], "relaxed_in": "r²SCAN", "starting_structure": "a calculated one from the Materials Project"}, "values": {"formation_energy_with_its_atom_put_in_its_element_eV": null, "element_as": null, "change_of_net_moment_muB": null}, "ground_state": {"method": "r²SCAN", "program": "our DFT code", "energy_above_hull_meV_per_atom": 0, "magnetic_order": "antiferromagnetic"}, "notes_on_the_results": {"notes": ["Its energy isn't settled. It changes the moments of atoms over 5.1 Å away by up to 0.4 μB, so the supercell has left the crystal's magnetic state. In a supercell of 72 atoms that repeats every 11.2 Å, the calculation gave 5.99 eV for the vacancy, against bcc Ba (space group Im-3m). A lone vacancy's energy in this crystal may be very different, so nothing here counts as a value. A learned potential (PET-OMat) gave DFT its first guess. Four further starting structures for DFT had a new bond between two of the vacancy's anions. Those gave no clearly lower form.", "The remaining notes are on the crystal's structure and ground state.", "An estimate puts this formula's other structure higher. It rests on a stored DFT result in VASP's r²SCAN, shifted by a fit to the scale of our DFT code's r²SCAN. Only the shift depends on a structure that a learned potential relaxed.", "Without a U, the gap in r²SCAN of a compound with moments on an open d shell can be several times too narrow."]}, "run_times": {"this_property": ["The learned potential PET-OMat, relaxations of a supercell with a vacancy (71 atoms, 1 defect position): 37 s on 16 vCPUs (Intel Xeon).", "Our DFT code, r²SCAN relaxation in a fixed cell, 2 runs (71 atoms, 6 k-points, spin-polarised): 20 min (7 steps) and 39 min (19 steps) on 16 vCPUs (AMD EPYC).", "Our DFT code, r²SCAN single point, 2 runs (12 atoms, spin-polarised): 10 s (36 k-points) and 17 s (96 k-points) on 4 vCPUs (AMD EPYC).", "Our DFT code, r²SCAN single point (71 atoms, 16 k-points, spin-polarised): 78 s on 16 vCPUs (AMD EPYC).", "Our DFT code, r²SCAN single point (71 atoms, 6 k-points, spin-polarised): 4.0 min on 16 vCPUs (AMD EPYC).", "Our DFT code, r²SCAN relaxation in a fixed cell, 4 runs (6 k-points, spin-polarised): from 73 s (72 atoms, 5 steps) to 2.8 min (71 atoms, 14 steps) on 16 vCPUs (AMD EPYC), summing to 8.0 min.", "Together these used 20 vCPU-hours.", "Its runs, timed or not, include those on the perfect crystal, but not any shared ones behind its element's energy."]}}